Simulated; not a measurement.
{"property": "formation energy and charge levels of a defect in a 2D semiconductor or insulator", "host": "monolayer MoSe₂ (2H)", "formula": "MoSe2", "defect": "an interstitial of Ta inside the layer", "symbol": "Ta_i", "series": ["Interstitials in monolayer MoSe₂, with what is put in changing", "Monolayers with Ta as an interstitial, with the host changing"], "method": "Plane-wave PAW DFT in our DFT code, on a free-standing monolayer that repeats only in its plane, with no symmetry and no vibrations. r²SCAN+rVV10 made 104 rough relaxations in a cell of 48 sites at one k-point, from different sites, remade bonds, random moves and net spins, and from the lowest neutral shapes among 120 relaxations in a learned potential. The search had no starts from the learned potential PET-MAD. In 3,051 other cases its starts gave a neutral form over 0.1 eV (4% of a typical gap) below the other first starts' in 1.0%, and such a form of another defect in 2.4%. That test covered only neutral states. r²SCAN+rVV10 relaxed the lowest few at each charge in the main cell of 108 sites at Γ, and HSE06, which has no dispersion here, relaxed the lowest few of those, and each charge's shape at the next. r²SCAN+rVV10 also tried HSE06's lowest. rev-vdW-DF2 relaxed only r²SCAN+rVV10's lowest, or failing that HSE06's. Each of these three functionals has its own lattice, which is held. Forces were brought under 0.025 eV/Å. The charges from −2 to +2 were tried. The screened hybrid is a single point on HSE06's structure. It is r²SCAN with a share of exact exchange that follows the sheet's calculated screening, from 6% at short range to 100% at long range. Spin–orbit coupling is only in the values that name it, which are single points with any moment along the normal. Each listed charge's lowest state in the main cell was tested by our DFT code's search for lower electronic states. A charged cell is corrected to a lone defect by our own form of the dielectric-slab correction (after Komsa and others, Phys. Rev. X 4, 031044), with r²SCAN+rVV10's static polarisabilities and the far atoms' potentials.", "lab_check_and_known_error": "This kind missed its lab check for levels, sites and ionisation energies, and passed it for the type of doping. The levels were measured by tunnelling in Mo and W dichalcogenides on substrates, while these sheets are free, and are themselves uncertain by 0.1 to 0.35 eV. With spin–orbit shifts added, HSE06's one-electron levels missed 21 measured depths by 0.30 eV on average (14% of the gap, against a mark of 10%), mostly by being shallower, and ordered 87% of clearly different pairs rightly. Its charge transition levels missed 12 by 0.29 eV (15%), the screened hybrid's by 0.27 (14%), and both ordered only 55% rightly. HSE06 had the measured type of doping in 24 of 26 cases, and the site, shape or spin in 10 of 14, some of them measured on thicker crystals, and two hosts' ionisation energies missed by 3% on average. Before doubtful measurements were set aside those were 25 of 29, 10 of 15 and, for three hosts, 6%. No formation energy was checked against a measurement. In r²SCAN+rVV10, and mostly in Mo and W dichalcogenides, a cell about twice as large moved formation energies and levels by 0.02 eV on average (under 1% of the mean energy or gap), though a shallow carrier's can move by 0.2. In that functional VASP repeated 49 formation energies to 0.02 eV on average (0.7% of their mean size), and 99 levels to under 0.01 eV (0.3% of the gap). In 59 cases from across this kind, a search with three times the starts found an HSE06 state that was over 0.1 eV lower (4% of a typical gap) at 10 of 195 charges, by up to 0.85 eV, though at none in a Mo or W dichalcogenide.", "definitions": "A defect counts as named while its guests stay near their sites and no other atom leaves its own by most of a bond. Other defects of the same atoms, such as swaps, weren't searched in full. Charge transition levels are thermodynamic, between the lowest shapes and spins found at each charge, and include the weakly screened energy of charging a sheet in vacuum. Of the band gaps, only the screened hybrid's and G₀W₀'s have that energy too, so a level just beyond another method's edge (a negative depth) can be inside a free sheet's gap. The screened hybrid's depths can be a few tenths of an eV too large, as its gap is mostly wider than G₀W₀'s and lacks spin–orbit coupling. A substrate or a dielectric would narrow the gap, and make donors and acceptors shallower. A carrier spreads over the cell if its mean weight on the outer half of the atoms is over 60% of that on all. A charge that is only such a carrier isn't counted, and a method that doesn't hold a charge has no value for its levels. A defect that is positive at mid-gap acts as a donor, and one that is negative as an acceptor, while a neutral one may still be a deep trap. There two charges are given where a level lies within 0.1 eV, and a neutral defect's spread carrier counts as given up. The screening length is 2π times the in-plane polarisability. One-electron levels are Kohn–Sham eigenvalues above that method's valence band, aligned by the far atoms with no charge correction. They're among the ten bands on either side of the last filled one, less those that spread over the cell. Without spin or spin–orbit coupling each holds two electrons. HSE06's solid reservoirs have r²SCAN+rVV10's cells, which are scaled to its own minimum unless they hold layers, chains or molecules. In a limit that is rich in one of the host's elements, the monolayer sets the other's, and no further compound is considered. A method in which the monolayer is unstable against its elements has no such limits. Heights count from the bent sheet, and nearest atoms are in Å from the defect's middle, with z along the normal. Moments are Hirshfeld's. A small v is a vacancy.", "notes": ["In HSE06 and r²SCAN+rVV10 neutral Ta_i is metastable, since the same atoms are lower as another defect, which is described at the end. No barrier between them was calculated, and no other neutral value is of that form.", "Ta_i(-2) has opposed moments in HSE06, which favours them, so it may be a broken-symmetry stand-in for the true spin state. Its largest moment is 0.7 μB there, and 0.6 in r²SCAN+rVV10.", "At the charge +2, r²SCAN+rVV10 didn't hold a further hole at the defect."], "host_values": {"lattice_constants_Å": {"HSE06": [3.281], "r²SCAN+rVV10": [3.304], "rev-vdW-DF2": [3.304]}, "bonds_in_HSE06_Å": {"Mo–Se": [2.51]}, "band_gap_eV": {"HSE06": 1.98, "screened hybrid": 2.44, "r²SCAN+rVV10": 1.57, "rev-vdW-DF2": 1.49, "r²SCAN+rVV10 with spin–orbit coupling": 1.46, "G₀W₀ from r²SCAN, on HSE06's structure": 2.18}, "valence_band_from_the_vacuum_eV": {"HSE06": -5.72, "screened hybrid": -5.99, "r²SCAN+rVV10": -5.58, "rev-vdW-DF2": -5.53, "r²SCAN+rVV10 with spin–orbit coupling": -5.48}, "static_screening_length_in_r²SCAN+rVV10_Å": 49.5, "carriers_trapped_by_the_perfect_sheet": {"about": "In the same cells and methods, the sheet with no defect was searched for a pair of holes or of electrons that traps itself, from joined atoms and broken bonds, and in HSE06 for a single carrier, from a few distortions. A positive depth means that they are lower trapped than in the band, and a negative one that the state is metastable. No barrier to trapping was calculated, and none of this was checked against a measurement.", "states": [{"carriers": "an electron", "structure_in_HSE06": "No bond is made or broken. The largest moment is 0.53 μB, on Mo.", "transition": "(0/-1)", "below_the_conduction_band_eV": {"HSE06": -0.29, "screened hybrid": -0.07}}]}, "formation_energy_eV_per_formula_unit": {"HSE06": -2.31, "r²SCAN+rVV10": -2.05, "rev-vdW-DF2": -1.85}}, "formation_energy_when_neutral_eV": {"caution": "Some of these results are doubtful; see the notes after them.", "from bcc Ta": {"HSE06": 3.73, "r²SCAN+rVV10": 3.9, "rev-vdW-DF2": 4.04}, "notes_on_the_results": {"caution": ["At the charge 0 the same atoms were 1.1 eV lower as another defect, in HSE06, which isn't counted."]}}, "energy_released_as_the_free_neutral_atom_joins_the_sheet_eV": {"HSE06": 3.84, "r²SCAN+rVV10": 4.4, "rev-vdW-DF2": 4.22}, "charge_with_the_Fermi_level_at_mid_gap": {"HSE06": "+1 or 0", "screened hybrid": "+1 or 0", "r²SCAN+rVV10": "+1 or 0", "rev-vdW-DF2": "+1 or 0"}, "charges_stable_within_the_gap": {"HSE06": [1, 0, -1], "screened hybrid": [1, 0, -1]}, "charge_transition_levels": [{"transition": "(+1/0)", "caution": "Some of these results are doubtful; see the notes after them.", "from_the_vacuum_eV": {"HSE06": -4.83, "screened hybrid": -4.83, "r²SCAN+rVV10": -4.86, "rev-vdW-DF2": -4.84, "r²SCAN+rVV10 with spin–orbit coupling": -4.85}, "above_the_valence_band_eV": {"HSE06": 0.89, "screened hybrid": 1.16, "r²SCAN+rVV10": 0.72, "rev-vdW-DF2": 0.7, "r²SCAN+rVV10 with spin–orbit coupling": 0.63}, "below_the_conduction_band_eV": {"HSE06": 1.08, "screened hybrid": 1.28, "r²SCAN+rVV10": 0.85, "rev-vdW-DF2": 0.8, "r²SCAN+rVV10 with spin–orbit coupling": 0.83}, "notes_on_the_results": {"caution": ["At the charge 0 the same atoms were 1.1 eV lower as another defect, in HSE06, which isn't counted."]}}, {"transition": "(0/-1)", "caution": "Some of these results are doubtful; see the notes after them.", "from_the_vacuum_eV": {"HSE06": -4.07, "screened hybrid": -3.98, "r²SCAN+rVV10": -4.06, "rev-vdW-DF2": -4.11, "r²SCAN+rVV10 with spin–orbit coupling": -4.07}, "above_the_valence_band_eV": {"HSE06": 1.66, "screened hybrid": 2.0, "r²SCAN+rVV10": 1.52, "rev-vdW-DF2": 1.43, "r²SCAN+rVV10 with spin–orbit coupling": 1.41}, "below_the_conduction_band_eV": {"HSE06": 0.32, "screened hybrid": 0.43, "r²SCAN+rVV10": 0.05, "rev-vdW-DF2": 0.07, "r²SCAN+rVV10 with spin–orbit coupling": 0.05}, "notes_on_the_results": {"caution": ["At the charge 0 the same atoms were 1.1 eV lower as another defect, in HSE06, which isn't counted."]}}, {"transition": "(-1/-2)", "caution": "Some of these results are doubtful; see the notes after them.", "from_the_vacuum_eV": {"HSE06": -3.35, "screened hybrid": -3.31, "r²SCAN+rVV10": -3.36, "rev-vdW-DF2": -3.3, "r²SCAN+rVV10 with spin–orbit coupling": -3.35}, "above_the_valence_band_eV": {"HSE06": 2.37, "screened hybrid": 2.67, "r²SCAN+rVV10": 2.22, "rev-vdW-DF2": 2.23, "r²SCAN+rVV10 with spin–orbit coupling": 2.13}, "below_the_conduction_band_eV": {"HSE06": -0.39, "screened hybrid": -0.24, "r²SCAN+rVV10": -0.65, "rev-vdW-DF2": -0.74, "r²SCAN+rVV10 with spin–orbit coupling": -0.66}, "notes_on_the_results": {"caution": ["In HSE06 and the screened hybrid the perfect sheet's own level for trapped electrons is deeper than this one or within 0.2 eV of it, so in this step the defect holds them little better, if at all. At the charge -2 the same atoms were 0.9 eV lower as another defect, in r²SCAN+rVV10's rough search, which isn't counted."]}}], "agreement_of_the_methods": "HSE06, r²SCAN+rVV10 and rev-vdW-DF2 agree on the sign of the formation energy from the elements, and span 0.31 eV, or 8% of the largest. HSE06, screened hybrid, r²SCAN+rVV10 and rev-vdW-DF2 agree on its charge at mid-gap, though a level lies close to there. From the vacuum, the 4 functionals' (+1/0) levels span 0.03 eV, or 2% of HSE06's gap. From the vacuum, the 4 functionals' (0/-1) levels span 0.13 eV, or 7% of HSE06's gap. From the vacuum, the 4 functionals' (-1/-2) levels span 0.06 eV, or 3% of HSE06's gap.", "states": [{"charge": 1, "method": "HSE06", "net_spin_μB": 0, "structure": "One Mo lies in the sheet's middle plane, in a hollow, with 2 Mo at 2.40 Å, 1 Ta at 2.45 Å and 6 Se at 2.54 Å. One Ta lies 0.55 Å sideways from a site of Mo, with 6 Se at 2.45 (×2) and 2.80 (×4) Å and 5 Mo at 2.45, 2.93 (×2) and 3.38 (×2) Å. Of the host's atoms, these have drawn together: Mo–Mo from 3.28 to 2.92 Å (×2) and Mo–Mo from 3.28 to 2.93 Å (×2).", "Bader_charges_e": ["Mo +0.75", "Ta +1.48"], "one_electron_levels_in_the_gap_eV": {"HSE06": ["1.58: empty, 66% on Mo, 30% on Se", "1.69: empty, 71% on Mo, 28% on Se", "1.88 (×2): empty, 74% on Mo, 24% on Se"], "r²SCAN+rVV10 with spin–orbit coupling": ["1.08 (×2): empty", "1.13 (×2): empty", "1.35 (×2): empty", "1.39 (×2): empty"]}, "charge_correction_eV": 0.73, "nearest_atoms": ["Mo 1.06 0.61 0.00", "Ta -1.06 -0.61 0.00", "Mo 3.13 -0.60 0.00", "Mo 1.05 3.01 0.00", "Se -2.47 -1.43 1.83", "Se -2.47 -1.43 -1.82", "Se 2.73 1.57 1.64", "Se 2.72 1.57 -1.64", "Se -0.61 1.62 -1.63", "Se 1.09 -1.34 -1.63", "Se -0.61 1.62 1.63", "Se 1.10 -1.34 1.63", "Mo -3.98 -0.37 0.00", "Mo -2.31 -3.26 0.00", "Mo -2.32 2.53 0.00", "Mo 1.03 -3.27 0.00", "Mo 4.39 2.53 0.00"]}, {"charge": 0, "method": "HSE06", "net_spin_μB": 1, "structure": "One Mo lies in the sheet's middle plane, in a hollow, with 2 Mo at 2.40 and 2.44 Å, 1 Ta at 2.47 Å and 6 Se at 2.50 (×2), 2.54 (×2) and 2.57 (×2) Å. One Ta lies 0.50 Å sideways from a site of Mo, with 6 Se at 2.46 (×2), 2.72 (×2) and 2.77 (×2) Å and 5 Mo at 2.47, 2.95, 2.97 and 3.38 (×2) Å. Of the host's atoms, these have drawn together: Mo–Mo from 3.28 to 2.84 Å and Mo–Mo from 3.28 to 2.90 Å. Of the host's atoms, these have drawn apart: Mo–Se from 2.51 to 3.00 Å (×2).", "largest_moments_μB": ["Mo 0.85", "Mo 0.06"], "Bader_charges_e": ["Mo +0.74", "Ta +1.50"], "one_electron_levels_in_the_gap_eV": {"HSE06": ["0.56: up, filled, 64% on Mo, 34% on Se", "1.70: up, empty, 65% on Mo, 30% on Se", "1.92: up, empty, 71% on Mo, 27% on Se", "1.72: down, empty, 65% on Mo, 31% on Se", "1.94: down, empty, 73% on Mo, 26% on Se"], "r²SCAN+rVV10 with spin–orbit coupling": ["0.74: filled", "1.25 (×2): empty", "1.43 (×2): empty"]}, "nearest_atoms": ["Mo 1.08 0.59 0.00", "Ta -1.08 -0.59 0.00", "Mo 3.09 -0.73 0.00", "Mo 1.00 3.03 0.00", "Se -2.54 -1.41 1.80", "Se -2.54 -1.41 -1.81", "Se 2.59 1.72 1.65", "Se 2.59 1.72 -1.65", "Se 0.96 -1.34 1.64", "Se 0.96 -1.34 -1.64", "Se -0.64 1.62 -1.61", "Se -0.64 1.62 1.61", "Mo -2.39 -3.24 0.00", "Mo -4.05 -0.36 0.00", "Mo -2.37 2.54 0.00", "Mo 0.97 -3.26 0.00", "Mo 4.31 2.56 0.00"], "next_states_found": [{"higher_by_eV": {"HSE06": 0.26}, "net_spin_μB": 1, "structure": "One Mo lies in the sheet's middle plane, in a hollow, with 6 Se at 2.48 (×2), 2.58 (×2) and 2.62 (×2) Å, 2 Mo at 2.48 and 2.51 Å and 1 Ta at 2.71 Å. One Ta lies in the sheet's middle plane, in a hollow, with 6 Se at 2.50 (×2), 2.64 (×2) and 2.74 (×2) Å and 4 Mo at 2.53, 2.61, 2.71 and 3.57 Å. A site of Mo is empty, and around it Se–Se is 3.32, 3.37, 3.48, 3.66 (×4) and 3.75 (×2) Å, against 3.28 and 3.30 Å in the perfect sheet."}]}, {"charge": -1, "method": "HSE06", "net_spin_μB": 0, "structure": "One Mo lies in the sheet's middle plane, in a hollow, with 2 Mo at 2.48 and 2.50 Å, 6 Se at 2.49 (×2), 2.57 (×2) and 2.61 (×2) Å and 1 Ta at 2.66 Å. One Ta lies in the sheet's middle plane, in a hollow, with 6 Se at 2.50 (×2), 2.64 (×2) and 2.75 (×2) Å and 4 Mo at 2.56, 2.60, 2.66 and 3.62 Å. A site of Mo is empty, and around it Se–Se is 3.23, 3.35, 3.44, 3.52 (×2), 3.66 (×2) and 3.78 (×2) Å, against 3.28 and 3.30 Å in the perfect sheet.", "Bader_charges_e": ["Mo +0.77", "Ta +1.50"], "one_electron_levels_in_the_gap_eV": {"HSE06": ["0.51: filled, 69% on Mo, 27% on Se", "0.79: filled, 60% on Mo, 29% on Se, 11% on Ta", "1.76: empty, 74% on Mo, 24% on Se", "1.97: empty, 65% on Mo, 29% on Se, 7% on Ta"], "r²SCAN+rVV10 with spin–orbit coupling": ["0.01 (×2): filled", "0.51 (×2): filled", "0.79 (×2): filled", "1.28 (×2): empty"]}, "charge_correction_eV": 0.7, "nearest_atoms": ["Mo -1.35 0.34 0.00", "Ta 1.30 0.16 0.00", "Mo -3.56 -0.79 0.00", "Se -1.67 -1.53 1.62", "Se -1.67 -1.53 -1.62", "Se 1.84 -1.57 1.72", "Se 1.84 -1.57 -1.72", "Mo -1.62 2.82 0.00", "Mo 3.67 -0.79 0.00", "Se 0.00 1.73 1.68", "Se 0.00 1.73 -1.68", "Mo 1.69 2.73 0.00", "Se -3.17 1.34 1.58", "Se -3.17 1.34 -1.58", "Se 3.25 1.31 1.57", "Se 3.25 1.31 -1.56", "Mo 1.72 -3.44 0.00", "Mo -1.59 -3.46 0.00"], "next_states_found": [{"higher_by_eV": {"HSE06": 0.06}, "net_spin_μB": 2, "structure": "One Mo lies in the sheet's middle plane, in a hollow, with 2 Mo at 2.42 and 2.45 Å, 1 Ta at 2.47 Å and 6 Se at 2.49 (×2), 2.54 (×2) and 2.58 (×2) Å. One Ta lies 0.46 Å sideways from a site of Mo, with 6 Se at 2.46 (×2), 2.73 (×2) and 2.76 (×2) Å and 5 Mo at 2.47, 2.96, 2.99, 3.37 and 3.39 Å. Of the host's atoms, these have drawn together: Mo–Mo from 3.28 to 2.82 Å and Mo–Mo from 3.28 to 2.90 Å. Of the host's atoms, these have drawn apart: Mo–Se from 2.51 to 3.09 Å and Mo–Se from 2.51 to 3.10 Å."}, {"higher_by_eV": {"HSE06": 0.08}, "net_spin_μB": 0, "structure": "One Mo lies in the sheet's middle plane, in a hollow, with 2 Mo at 2.42 and 2.45 Å, 1 Ta at 2.47 Å and 6 Se at 2.49 (×2), 2.54 (×2) and 2.58 (×2) Å. One Ta lies 0.46 Å sideways from a site of Mo, with 6 Se at 2.46 (×2), 2.72 (×2) and 2.76 (×2) Å and 5 Mo at 2.47, 2.96, 2.99, 3.37 and 3.39 Å. Of the host's atoms, these have drawn together: Mo–Mo from 3.28 to 2.83 Å and Mo–Mo from 3.28 to 2.89 Å. Of the host's atoms, these have drawn apart: Mo–Se from 2.51 to 3.08 Å and Mo–Se from 2.51 to 3.09 Å. Its moments are opposed (a broken-symmetry state), so this isn't a true gap between multiplets."}]}, {"charge": -2, "method": "HSE06", "net_spin_μB": 1, "structure": "One Mo lies in the sheet's middle plane, in a hollow, with 6 Se at 2.49 (×2), 2.57 (×2) and 2.59 (×2) Å, 2 Mo at 2.51 Å and 1 Ta at 2.65 Å. One Ta lies in the sheet's middle plane, in a hollow, with 6 Se at 2.50 (×2), 2.63 (×2) and 2.76 (×2) Å and 4 Mo at 2.56, 2.60, 2.65 and 3.64 Å. A site of Mo is empty, and around it Se–Se is 3.21, 3.34, 3.44, 3.54 (×2), 3.69 (×2) and 3.78 (×2) Å, against 3.28 and 3.30 Å in the perfect sheet.", "largest_moments_μB": ["Mo 0.67", "Mo -0.38", "Mo 0.37", "Mo 0.10", "Mo 0.06"], "Bader_charges_e": ["Mo +0.76", "Ta +1.50"], "one_electron_levels_in_the_gap_eV": {"HSE06": ["0.52: up, filled, 68% on Mo, 28% on Se", "0.80: up, filled, 59% on Mo, 30% on Se, 11% on Ta", "1.09: up, filled, 75% on Mo, 22% on Se", "1.98: up, empty, 65% on Mo, 28% on Se, 6% on Ta", "0.53: down, filled, 70% on Mo, 28% on Se", "0.84: down, filled, 59% on Mo, 28% on Se, 13% on Ta", "1.98: down, empty, 64% on Mo, 29% on Se, 8% on Ta"], "r²SCAN+rVV10 with spin–orbit coupling": ["0.04 (×2): filled", "0.54 (×2): filled", "0.83 (×2): filled", "1.10: filled"]}, "charge_correction_eV": 2.83, "nearest_atoms": ["Mo -1.35 0.33 0.00", "Ta 1.30 0.17 0.00", "Se -1.70 -1.54 1.61", "Se -1.70 -1.54 -1.61", "Se 1.84 -1.57 1.72", "Se 1.84 -1.57 -1.72", "Mo -3.59 -0.80 0.00", "Mo -1.61 2.84 0.00", "Mo 3.67 -0.79 0.00", "Se 0.00 1.74 1.67", "Se 0.00 1.74 -1.67", "Se -3.14 1.32 1.58", "Se -3.14 1.32 -1.58", "Mo 1.70 2.74 0.00", "Se 3.26 1.31 1.56", "Se 3.26 1.31 -1.56", "Mo 1.74 -3.44 0.00", "Mo -1.63 -3.47 0.00"], "next_states_found": [{"higher_by_eV": {"HSE06": 0.22}, "net_spin_μB": 1, "structure": "One Mo lies in the sheet's middle plane, in a hollow, with 2 Mo at 2.43 and 2.46 Å, 1 Ta at 2.49 Å and 6 Se at 2.50 (×2), 2.54 (×2) and 2.56 (×2) Å. One Ta lies 0.49 Å sideways from a site of Mo, with 6 Se at 2.46 (×2) and 2.75 (×4) Å and 5 Mo at 2.49, 2.98 (×2), 3.35 and 3.41 Å. Of the host's atoms, these have drawn together: Mo–Mo from 3.28 to 2.82 Å and Mo–Mo from 3.28 to 2.91 Å. Of the host's atoms, these have drawn apart: Mo–Se from 2.51 to 3.10 Å and Mo–Se from 2.51 to 3.11 Å. Its moments are opposed (a broken-symmetry state), so this isn't a true gap between multiplets."}, {"higher_by_eV": {"HSE06": 0.23}, "net_spin_μB": 3, "structure": "One Mo lies in the sheet's middle plane, in a hollow, with 2 Mo at 2.43 and 2.46 Å, 1 Ta at 2.49 Å and 6 Se at 2.50 (×2), 2.54 (×2) and 2.56 (×2) Å. One Ta lies 0.49 Å sideways from a site of Mo, with 6 Se at 2.46 (×2) and 2.75 (×4) Å and 5 Mo at 2.49, 2.97 (×2), 3.36 and 3.41 Å. Of the host's atoms, these have drawn together: Mo–Mo from 3.28 to 2.82 Å and Mo–Mo from 3.28 to 2.91 Å. Of the host's atoms, these have drawn apart: Mo–Se from 2.51 to 3.09 Å and Mo–Se from 2.51 to 3.10 Å."}]}], "lowest_neutral_shapes_of_the_search": [{"method": "r²SCAN+rVV10, roughly, in the small cell", "above_the_lowest_eV": 0.0, "net_spin_μB": 1, "structure": "One Mo lies in the sheet's middle plane, in a hollow, with 2 Mo at 2.40 and 2.42 Å, 1 Ta at 2.47 Å and 6 Se at 2.51 (×2), 2.55 (×2) and 2.58 (×2) Å. One Ta lies 0.50 Å sideways from a site of Mo, with 6 Se at 2.46 (×2), 2.71 (×2) and 2.76 (×2) Å and 5 Mo at 2.47, 2.93, 2.95, 3.36 and 3.40 Å. Of the host's atoms, these have drawn together: Mo–Mo from 3.30 to 2.85 Å, Mo–Mo from 3.30 to 2.88 Å (×2) and Mo–Mo from 3.30 to 2.93 Å."}, {"method": "r²SCAN+rVV10, roughly, in the small cell", "above_the_lowest_eV": 0.37, "net_spin_μB": 1, "structure": "One Mo lies in the sheet's middle plane, in a hollow, with 2 Mo at 2.47 and 2.50 Å, 6 Se at 2.49 (×2), 2.58 (×2) and 2.66 (×2) Å and 1 Ta at 2.68 Å. One Ta lies in the sheet's middle plane, in a hollow, with 6 Se at 2.49 (×2), 2.64 (×2) and 2.77 (×2) Å and 4 Mo at 2.51, 2.60, 2.68 and 3.56 Å. A site of Mo is empty, and around it Se–Se is 3.34, 3.42, 3.52, 3.55 (×2), 3.62 (×2) and 3.70 (×2) Å, against 3.30 Å in the perfect sheet. Of the host's atoms, these have drawn together: Mo–Mo from 3.30 to 2.94 Å (×2)."}, {"method": "r²SCAN+rVV10, roughly, in the small cell", "above_the_lowest_eV": 0.59, "net_spin_μB": 1, "structure": "One Mo lies 1.67 Å along the normal and 1.07 Å sideways from a site of Mo, with 4 Se at 2.38 (×2), 2.61 and 2.68 Å, 1 Ta at 2.42 Å and 2 Mo at 2.92 and 2.94 Å. From it, that site's other neighbours are 3 Se at 3.90 (×2) and 4.77 Å. One Ta lies 0.47 Å along the normal from a site of Mo, with 7 Mo at 2.42, 3.29 (×2), 3.40 (×2) and 3.46 (×2) Å and 4 Se at 2.46 (×2), 2.52 and 2.60 Å."}, {"method": "r²SCAN+rVV10, roughly, in the small cell", "above_the_lowest_eV": 0.7, "net_spin_μB": 1, "structure": "One Mo lies 1.18 Å along the normal and 0.06 Å sideways from a site of Mo, with 1 Ta at 2.34 Å, 3 Se at 2.38 Å and 6 Mo at 3.50 (×2), 3.54 (×2) and 3.56 (×2) Å. From it, that site's other neighbours are 3 Se at 3.89 Å. One Ta lies 1.17 Å along the normal and 0.06 Å sideways from a site of Mo, with 7 Mo at 2.34, 3.49 (×2) and 3.55 (×4) Å and 3 Se at 2.43 Å."}], "the_same_neutral_atoms_as_another_defect": {"lower_by_eV": {"HSE06": 1.09, "r²SCAN+rVV10": 1.2}, "method": "HSE06", "net_spin_μB": 1, "structure": "One Mo lies 0.24 Å outwards and 0.87 Å sideways from a site of Se, with 3 Se at 2.25 and 2.56 (×2) Å, 3 Mo at 2.58 (×2) and 3.24 Å and 1 Ta at 3.46 Å. One Se lies 1.98 Å outwards and 0.56 Å sideways from a site of Se, with 1 Mo at 2.25 Å. One Ta lies on a site of Mo, with 6 Se at 2.55 (×2), 2.57 (×2) and 2.59 (×2) Å and 7 Mo at 3.29 (×3), 3.32 (×3) and 3.46 Å. Those two sites are 4.13 Å apart."}, "run_times": ["r²SCAN+rVV10 single point in our DFT code (48 atoms): 16 s on 4 vCPUs (AMD EPYC).", "r²SCAN+rVV10 rough relaxations of the search, up to eight in turn, in our DFT code, 19 runs (49 atoms): 84 to 3,111 s each on 4 vCPUs (AMD EPYC 9755).", "relaxations with a learned potential, and not DFT (49 atoms): 13 s on one shared H100.", "r²SCAN+rVV10 single point in our DFT code, 6 runs (108 to 109 atoms): 37 to 187 s each on 16 vCPUs (AMD EPYC, AMD EPYC 9755, Intel Xeon 6975P-C).", "r²SCAN+rVV10 relaxation in our DFT code, 18 runs (109 atoms): 110 to 656 s each on 16 vCPUs (AMD EPYC 9755, Intel Xeon 6975P-C, Intel Xeon Platinum 8488C).", "HSE06 single point in our DFT code (108 atoms): 18 s on one H200.", "HSE06 relaxation in our DFT code, 16 runs (109 atoms): 16 to 52 s each on one H100.", "r²SCAN+rVV10 search for a lower electronic state in our DFT code, 6 runs (109 atoms): 451 to 930 s each on 16 vCPUs (AMD EPYC 9755, Intel Xeon 6975P-C).", "HSE06 search for a lower electronic state in our DFT code, 6 runs (109 atoms): 47 to 229 s each on one H100.", "screened hybrid single point in our DFT code (108 atoms): 23 s on one H200.", "screened hybrid single point with a search for a lower electronic state in our DFT code, 4 runs (109 atoms): 42 to 146 s each on one H100.", "rev-vdW-DF2 single point in our DFT code (108 atoms): 30 s on 16 vCPUs (AMD EPYC).", "rev-vdW-DF2 relaxation with a search for a lower electronic state in our DFT code, 4 runs (109 atoms): 99 to 475 s each on 16 vCPUs (AMD EPYC 9755).", "r²SCAN+rVV10 spin–orbit single point in our DFT code (108 atoms): 14 s on one H200.", "r²SCAN+rVV10 spin–orbit single point with a search for a lower electronic state in our DFT code, 4 runs (109 atoms): 21 to 57 s each on one H100."]}